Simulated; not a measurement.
{"formula": "Ag3NbS4", "space_group": "P-43m", "property": "point defect", "of": {"defect": "Ho on Ag's site"}, "method": {"name": "r²SCAN+rVV10 supercell at one k-point, searched from several starting structures in PBEsol, corrected for its size, and set against HSE06's band edges, with the 4f electrons of Ho held in the core, as many as Ho³⁺ has", "program": "VASP 6.6.1, with our DFT code for the band edges and the permittivity, our DFT code for the search for higher spins, and pydefect 0.10.1 for the correction", "known_error": "This sort of defect wasn't checked systematically, but donors' levels deeper than 0.1 eV were 0.4 eV from measured ones on average, and anion vacancies' 0.6 eV; any level at which the 4f shell of Ho gains or loses an electron is missing, and so is any charge that needs one; formation energies were 0.5 eV off for Schottky and Frenkel pairs, nearly all in halides, and a like calculation of neutral oxygen vacancies was 0.8 eV off."}, "notes": ["Charges from +2 to −2 were calculated, in a supercell of 48 atoms whose images lie 10.4 Å apart. There, at one mean-value k-point, away from Γ, VASP relaxed 18 defect structures with PBEsol, and then, with r²SCAN+rVV10, the best at each charge that the defect held. A relaxation stops, often at its first step in the second functional, once it is predicted to gain under 4 meV more in the first or 8 meV in the second, and that gain is counted. One that runs out of steps may have up to 50 meV left. The size correction (after Kumagai and Oba) uses a static permittivity of 5.2.", "The 4f electrons of Ho are held in the core, so any band edge, level or trapping that they would bring is left out.", "The remaining notes are on the crystal's structure and ground state.", "r²SCAN+rVV10 puts Cu's and Ag's filled d levels too high, so such a compound's gap is typically 0.6 to 1.1 eV too narrow, and can close."], "caution": "Some of these results are doubtful; see the notes after them.", "structure": {"cell": {"a": 5.988}, "sites": [["Ag", "3c", 0, 0.5, 0.5], ["Nb", "1b", 0.5, 0.5, 0.5], ["S", "4e", 0.2741, 0.2741, 0.2741]], "relaxed_in": "r²SCAN+rVV10", "starting_structure": "a calculated one, made by putting other elements into a structure from the Materials Project or the Crystallography Open Database and relaxing it with the learned potential PET-OMat"}, "values": {"host_band_gap_eV": 2.56, "stable_charges": null, "transition_levels": [{"charges": "+2/+1", "above_valence_band_eV": null, "below_conduction_band_eV": null}, {"charges": "+1/0", "above_valence_band_eV": 1.09, "below_conduction_band_eV": 1.47}], "formation_energy_with_fermi_level_at_valence_band_top_eV": {"+2": null, "+1": 2.4, "0": 3.49, "-2": 8.89}, "formation_energy_with_fermi_level_in_mid_gap_eV": 3.49, "growth_for_these_energies": {"favours_the_defect": "most", "chemical_potentials_from_elements_at_0_K_eV": {"Ho": -5.75, "Ag": -0.03}, "in_equilibrium_with": ["the phases into which the crystal would decompose, in its place", "solid Ag₂S from the Materials Project", "solid AgNbS₃ (structure by analogy)", "solid HoAgS₂ (structure by analogy)", "solid AgNbS₂ from OQMD"]}, "unpaired_electrons_outside_4f_shells": {"+2": 0, "+1": 1, "0": 2}, "capture_of_a_carrier": {"charge_before": 1, "captures": "electron", "zero_phonon_line_eV": 1.47, "relaxation_energy_eV": 0.09, "mean_phonon_energy_meV": null, "huang_rhys_factor": null, "classical_barrier_to_nonradiative_capture_eV": null, "emission_peak_if_radiative_eV": 1.38, "emission_width_at_300_K_eV": 0.16}}, "ground_state": {"method": "r²SCAN+rVV10", "program": "our DFT code", "energy_above_hull_meV_per_atom": 41, "magnetic_order": "none"}, "notes_on_the_results": {"notes": ["Aligned by the mean electrostatic potential, HSE06's valence-band top lies 0.41 eV below r²SCAN+rVV10's, and its conduction-band bottom 0.31 eV above r²SCAN+rVV10's, whose gap is 1.84 eV with the supercell's settings. Unless it is said below, a deep level stays put while those edges move, so its depth changes by that edge's shift.", "It isn't known whether the defect can turn negative.", "At a charge of +2, it has 4 S at 2.60 Å, where Ag had 4 S at 2.52 Å and 2 Nb at 2.99 Å (of which 2 Nb are now 3.29 Å away). At a charge of +1, with one unpaired electron and 93% of the atoms' spin on two Nb and one Ho, it has 4 S at 2.60 Å, where Ag had 4 S at 2.52 Å and 2 Nb at 2.99 Å (of which 2 Nb are now 3.24 Å away). At a charge of 0, with two unpaired electrons and 93% of the atoms' spin on two Nb and one Ho, it has 4 S at 2.58 Å, where Ag had 4 S at 2.52 Å and 2 Nb at 2.99 Å (of which 2 Nb are now 3.22 Å away).", "These energies put the crystal 41 meV per atom above its competing phases of other formulas, so it is taken as level with them, which narrows the chemical potentials' range or fixes them.", "Where a closed shell's last filled and first empty orbitals lay close in energy and were at least partly localised, our DFT code relaxed it in r²SCAN+rVV10 both without spin and as a triplet. For the charge of −2, where they lay 0.09 eV apart, the triplet puts an electron into the conduction band, and so isn't counted as a state of the defect; its total energy is 0.11 eV lower than the closed shell's. With the true, wider gap the defect might hold such a triplet, so the spin at −2 is unsure in r²SCAN+rVV10. No state with opposed spins and no net moment was sought.", "At a charge of +1 the defect can capture an electron from the conduction-band bottom, which frees 1.47 eV. The atoms then move, by 1.9 amu^½ Å in mass-weighted distance, and give 0.09 eV to phonons, so the emission peaks at 1.38 eV. Of that relaxation, 0.02 eV is the correction for the cell's size, mostly for the ions' polarisation beyond it. The motion and its forces are only those within the cell. They relax too little within the cell for the phonons' energy to be told from noise, but by a classical estimate the band is 0.16 eV wide at half its height at 300 K. As it came, that energy is 38 meV, for a Huang–Rhys factor of 2.3, which is only for information. The two states' parabolas cross 5.4 eV up, which is the classical barrier to capture without light. Any error in HSE06's gap passes into these energies. This isn't the light of a transition within Ho's own d or f shells, which wasn't calculated. With so little relaxation the barrier can't be told from noise either. In our tests in GaN, this method's emission peaks were 0.15 to 0.9 eV too low.", "This method gives each carrier all of its band edge's move from r²SCAN to HSE06, or none of it, though a carrier may really take a part. Carriers that several atoms near the defect share are given none, which may leave the calculated state too low at a charge of +2 and +1. Carriers in a wide orbital are given all of it, which raises the calculated state by 0.3 eV at a charge of −1, and may be too much. So the energy at a charge of +2 or −1 turns on that, and isn't settled. That leaves the list of stable charges and the level (+2/+1) unsettled.", "These numbers aren't settled, and are only for information. The charges that came out stable are +2, +1 and 0. With the Fermi level at the valence-band top, the formation energy came out at 2.13 eV at a charge of +2 and 6.16 eV at −1. Counted from the valence-band top, the runs put the level (+2/+1) at 0.26 eV.", "Each charge's spin was chosen at a k-point that splits degenerate levels, and in PBEsol unless another came close there or a triplet was run as above, so a higher one may be the true one. Only the nearest neighbours are listed, so longer bonds may be left out. HSE06 often makes so wide a gap too narrow, by a few tenths of an eV or, in the widest, by over 2 eV, so levels may lie further from one edge or both than is given, and one just inside the true gap may be missed. The edges' error also passes into the formation energies of charged states, and of those with a shallow or localised carrier."]}, "run_times": {"this_property": ["Our DFT code, r²SCAN single point, 2 runs (8 atoms): 8 s (54 k-points) and 12 s (256 k-points) on 4 vCPUs (AMD EPYC).", "Our DFT code, r²SCAN single point with band energies, 2 runs (8 atoms, 54 k-points): 11 s (bands at 19 k-points) and 13 s (bands at 13 k-points) on 4 vCPUs (AMD EPYC).", "Our DFT code, HSE06 single point with band energies (8 atoms, 54 k-points, bands at 2 k-points): 43 s on 16 vCPUs (AMD EPYC).", "Our DFT code, r²SCAN single point with band energies (8 atoms, 5×5×5 k-mesh, bands at 4 k-points): 6 s on 4 vCPUs (Intel Xeon).", "Our DFT code, r²SCAN DFPT Γ-point phonons, permittivity and Born charges with their ground state (8 atoms, 5×5×5 k-mesh, further k-points of its own for the field's response): 26 s on 16 vCPUs (AMD EPYC).", "pydefect, finite-size charge corrections, 18 runs: 2 to 5 s each on 4 vCPUs (AMD EPYC), summing to 46 s.", "Our DFT code, r²SCAN+rVV10 relaxation of a supercell's atoms, to compare its spins, 2 runs (48 atoms, 1 k-point, 3 steps): 65 s and 7.4 min (spin-polarised) on 4 vCPUs (Intel Xeon).", "Its runs, timed or not, include those on the perfect crystal, and any on an element, but not those behind its hull of competing phases."]}}